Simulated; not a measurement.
{"formula": "SbSI", "space_group": "Pnma", "property": "the elastic constants, and the bulk, shear and Young's moduli", "method": {"name": "small strains, starting from the crystal as relaxed in PBE+D3", "program": "our DFT code", "run_in": "PBE+D3", "as_run": ["Our DFT code strained the relaxed crystal, in PBE+D3."], "by_quantity": ["bulk modulus: PBE+D3, Hill's mean"], "in_general": "The cell is strained slightly along each independent direction, its atoms are relaxed, and the elastic constants are read from the stresses, in the ground state's own method and magnetic order. The moduli are Hill's means for a dense polycrystal at 0 K. They say how a perfect crystal gives at first, and nothing of when it yields or breaks. Our DFT code, VASP or ABINIT gives the forces and stresses, and our own scripts fit the constants to them. Outside our DFT code they also relax the atoms, and they correct VASP's stress for its cutoff.", "caveats": ["The moduli of chains, molecules or separate atoms can depend strongly on how dispersion forces are treated. In our tests on seven such crystals, rVV10 multiplied r²SCAN's bulk modulus by 1.0 to 2.1, most in a noble gas and least in those with hydrogen bonds."]}, "notes": ["Our DFT code strained the relaxed crystal, in PBE+D3.", "The moduli of chains, molecules or separate atoms can depend strongly on how dispersion forces are treated. In our tests on seven such crystals, rVV10 multiplied r²SCAN's bulk modulus by 1.0 to 2.1, most in a noble gas and least in those with hydrogen bonds."], "structure": {"cell": {"a": 8.447, "b": 4.061, "c": 10.106}, "sites": [["Sb", "4c", 0.1252, 0.25, 0.1236], ["S", "4c", 0.3424, 0.25, 0.4516], ["I", "4c", 0.009, 0.25, 0.6706]], "relaxed_in": "PBE+D3", "starting_structure": "a measured one from the Crystallography Open Database"}, "values": {"bulk_modulus_in_GPa": 22, "shear_modulus_in_GPa": 13, "Young's_modulus_in_GPa": 32}, "notes_on_the_results": {"notes": ["Elastic constants in GPa (atoms relaxed under strains of about 1%, x along a and y in the plane of a and b): C₁₁ = 35.2, C₁₂ = 11.0, C₁₃ = 8.9, C₂₂ = 63.2, C₂₃ = 18.4, C₃₃ = 33.1, C₄₄ = 24.7, C₅₅ = 6.2, C₆₆ = 10.6.", "A polycrystal, by Hill's mean: bulk modulus 21.9 GPa, shear modulus 12.9 GPa, Young's modulus 32.4 GPa, Poisson's ratio 0.25."]}, "run_times": {"this_calculation": ["Our DFT code, PBE+D3 relaxation in a fixed cell for the elastic constants, 6 runs (12 atoms, 60 k-points): from 12 s to 18 s (both of those: 6 steps) on 16 vCPUs (AMD EPYC), summing to 90 s.", "Our DFT code, PBE+D3 relaxation in a fixed cell for the elastic constants (12 atoms, 60 k-points, 6 steps): 87 s on 4 vCPUs (AMD EPYC).", "Together these used 30 vCPU-minutes."]}}